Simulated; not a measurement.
{"formula": "Rb2Ag2PuS4", "space_group": "C2/m", "property": "band gap", "method": {"name": "HSE06, without phonons or spin–orbit coupling", "program": "our DFT code", "known_error": "We have no test on such magnets, and in our tests on four magnetic dioxides of actinides HSE06 missed the measured gap by 0.3 eV on average."}, "notes": ["Whether the gap is direct is judged in the zone of the magnetic cell, which is twice as large as the crystal's primitive cell and folds its bands.", "HSE06 with spin–orbit coupling isn't set up here for magnets.", "Spin–orbit coupling, which is left out, splits a partly filled f shell, and may change this gap markedly.", "The remaining notes are on the crystal's structure and ground state.", "A partly filled 5f shell has several states in r²SCAN, and a calculation can end in one that is up to 0.1 eV per atom above the lowest, with another gap and another ranking of the magnetic orders.", "r²SCAN puts the filled 5f levels of plutonium too high and the empty ones too low, so the real gap may be much wider than r²SCAN's.", "r²SCAN+rVV10 can choose the wrong magnetic order, or give one to a crystal that really has none."], "caution": "The crystal's structure or ground state is in some doubt; see the notes after the results.", "values": {"band_gap_eV": 1.19, "gap_type": "indirect", "least_direct_gap_eV": 1.38, "band_gap_with_spin_orbit_eV": null}, "structure": {"cell": {"a": 14.951, "b": 4.115, "c": 7.789, "beta": 109.85}, "sites": [["Rb", "4i", 0.1348, 0, 0.5667], ["Ag", "4i", 0.3199, 0, 0.0201], ["Pu", "2a", 0, 0, 0], ["S", "4i", 0.1903, 0, 0.1864], ["S", "4i", 0.4896, 0, 0.2283]], "relaxed_in": "r²SCAN+rVV10", "starting_structure": "a calculated one from the Alexandria database"}, "ground_state": {"method": "r²SCAN+rVV10", "program": "our DFT code", "energy_above_hull_meV_per_atom": 0, "band_gap_eV": 0.51, "band_gap_with_spin_orbit_eV": 0.4, "magnetic_order": "antiferromagnetic", "kind_of_order_is_decided_in_this_method": false}, "repeats": [{"of": "relaxation and ground state", "report": ["Where the record gives no value, any figure that this repeat has for it isn't a value either.", "VASP relaxed Rb₂Ag₂PuS₄ again in r²SCAN+rVV10, from our DFT code's structure but with its own starting spins, with VASP's own PAW files and energies of the elements. Our DFT code's values are in brackets.", "It has space group C2/m, with a = 14.955 Å (14.951 Å), b = 4.113 Å (4.115 Å), c = 7.796 Å (7.789 Å), β = 109.82° (109.85°), and no atom shifted by more than 0.006 Å within the cell.", "Formation energy: −1.235 eV per atom (−1.229).", "Volume: 25.06 Å³ per atom (25.04).", "Gap in HSE06: 1.23 eV (1.19).", "Gap in r²SCAN+rVV10: 0.54 eV (0.51).", "Net moment: 4.00 μB per formula unit (0.00).", "Largest site moment: 4.13 μB (4.15).", "Magnetism: undecided, since the lowest states are too close to rank with confidence. One has opposed spins and no net moment, and the results here are for another, which is ferromagnetic, with a net moment of 4.00 μB per formula unit (μ₀M = 0.207 T). The moments within atomic spheres, whose radii are about 0.4 of each atom's shortest bond and so grow with it, are Pu 4.13, S1 −0.08, S2 −0.07 μB.", "No state is clearly lower than this one, of those found from eight collinear starts. On the structure relaxed from parallel spins, rougher runs with fewer k-points give the states these energies in meV per Pu, by the share of Pu–Pu pairs that are opposed: half at 4.11 Å, 3/4 at 7.75 Å and all at 7.80 Å, −55; none at 4.11 Å, none at 7.75 Å and all at 7.80 Å, −0.3; parallel, 0; none at 4.11 Å, all at 7.75 Å and all at 7.80 Å, +2.8; all at 4.11 Å, half at 7.75 Å and all at 7.80 Å, +5.4. With the full k-points, and relaxed only where that promised a gain, the best other state (none at 4.11 Å, none at 7.75 Å and all at 7.80 Å) lies 0.3 meV per Pu lower. That is within these runs' error, and here parallel spins are shown. The list leaves out further states, from +3.0 up.", "The rougher runs and the final ones disagree by far more than their k-points explain, so they probably reached different fillings of the orbitals. So the differences from parallel spins in the list aren't couplings of the spins and aren't counted as such, and the order is in doubt."], "run_times": {"this_calculation": ["The learned potential PET-OMat, finite-difference Hessian to precondition DFT's relaxation, 2 runs: 7 s (9 atoms) and 13 s (36 atoms) on 4 vCPUs (AMD EPYC)."]}}], "notes_on_the_results": {"notes": ["The remaining notes are on the crystal's structure and ground state.", "The ground state's moments on plutonium are the spins alone, without the orbital moments that spin–orbit coupling brings. The real moments on plutonium, and their order, may be quite different, or they may vanish.", "The magnetic order is undecided, since the lowest states are too close to rank with confidence."]}, "run_times": {"this_property": ["Our DFT code, HSE06 single point with band energies (18 atoms, 25 k-points, bands at 7 k-points, spin-polarised): 12 min on 16 vCPUs (Intel Xeon).", "Our DFT code, PBEsol+U single point, 2 runs (18 atoms, 12 k-points, spin-polarised): 21 to 76 s each on 4 vCPUs.", "Our DFT code, PBEsol+U search for the lowest filling of the orbitals (18 atoms, 12 k-points, spin-polarised, light settings): 4.4 min on 4 vCPUs (AMD EPYC).", "Our DFT code, HSE06 single point with band energies, with its SCF unconverged, 2 runs (18 atoms, 25 k-points, bands at 7 k-points, spin-polarised): 88 s to 3.0 min each on 32 vCPUs (Intel Xeon).", "Together these used 5.9 vCPU-hours."]}}